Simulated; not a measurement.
{"title": "the first reaction of Cl• near the Ge–Ge back bond of (*Ge)GeCl₃, on Ge(111), with one H on each top Ge atom (after 2 HCl)", "sort": "an etchant's first reaction at a bond", "process": "chemical etching, by neutral molecules or atoms in a vacuum, with no ions, light or solvent", "equation": "the surface + Cl(g) → Cl (on its neighbour Ge39), with the surface's Ge30–Ge39 parted", "notation": "A star marks an atom that is bound to the rest of the solid, a dot a dangling bond, and (g) one molecule or atom in the gas.", "surface": "Ge(111), with one H on each top Ge atom. On the reacting Ge atom, Cl took the place of H. The surface had already been through (*Ge)₃GeCl + HCl(g) → (*Ge)₂GeCl₂ + *GeH. Then came (*Ge)₂GeCl₂ + HCl(g) → (*Ge)GeCl₃ + *GeH. Each earlier step gave the lowest such product that a search found, whatever its barrier.", "molecules": ["Cl, chlorine atom"], "method": {"slab": "The slab was cut from the bulk crystal, with 3 bilayers and an H-capped back. The lowest bilayer and its H are held. For this record DFT relaxed all but the 27 held atoms of the slab's 76 (Ge₅₄H₁₉Cl₃), in a periodic cell of 12.00 by 12.00 Å at 120° (1.25 nm²) that is 27.5 Å high.", "dft": "Plane-wave PAW DFT, with a cutoff of 510 eV (around which the plane waves fade out), a 2×2 mesh of k-points shifted from Γ by 0.5 and 0.5 of a step, Gaussian smearing of 0.01 eV and a dipole correction. Each gas is one molecule in a box, at the same cutoff. Structures were converged on r²SCAN+rVV10's own forces, to 0.03 eV/Å unless a doubt says otherwise, by our optimiser, in which a learned potential only chooses the next point. Each energy is then a single point with a search for lower electronic states, magnetic ones included. The values in HSE06-D3(BJ), rev-vdW-DF2 and RPBE are such single points on r²SCAN+rVV10's structures, and not those methods' own minima or saddles. RPBE has no dispersion term, so can put a state that dispersion binds, as it does a large adsorbed molecule, far too high.", "search": "Paths were searched with the potential PET-MAD (PET-MAD-S 1.6, learned from r²SCAN without spin), with D3(BJ) added. From 2 choices of reacting atoms it relaxed 80 poses with the bonds half made, tried to climb from 4 of them to saddles, and drove the bonds from 10 other starts, and found 3 paths, repeats included. The choices were of these sorts: at the reacting atom; at its neighbour. One of the lowest paths was then tried in DFT. A lower path, or another reaction altogether, may exist. Any barrier between the gas and the path's start wasn't searched for in DFT. Beside those counts, a second search from 23 new starts, with another learned potential, offered DFT two further paths. Paths that begin after some other reaction were refused. That was so for 7 of the first search's tries, so another reaction may come first.", "zero_point_terms": "They are harmonic, from the vibrations of 8 atoms at and around the reacting bonds, with all the others held.", "warnings": "The optimiser's points go through the program's interface for dynamics, which can warn of a trajectory's energy whenever the search jumps to an unrelated structure. A real change of electronic state at a given structure shows against its single point, and is then listed as a doubt."}, "known_errors": ["For five abstractions of H from silanes and germane by H or Br atoms in the gas, whose measured activation energies are 0.03 to 0.22 eV, r²SCAN+rVV10 and HSE06-D3(BJ) gave no barrier, and CCSD(T) on r²SCAN+rVV10's paths was 67% too low, so all missed our mark. The highest step of one atom's removal didn't predict the measured activation energies of eight whole etches of Si and SiO₂, and missed our mark. Three of those, all by halogens or their atoms, had a stage for which no path to a stable product was found, and the other five were off by 0.8 eV on average (about 80%).", "In a random 44 steps with a whole barrier, a harder search from another seed moved that by a mean 0.04 eV (3%), and lowered no highest saddle by over 0.05 eV, but in two it found only a barrier 0.3 or 0.5 eV (5 or 48%) higher. Of eight with a partial or stray path, it lowered one by 1.05 eV (75% of those barriers' mean). Of 11 with no barrier, it gave a saddle in one. ", "Energies are electronic ones, extrapolated to no smearing, with no zero-point, thermal or entropy terms and no spin–orbit coupling. They hold for this slab and coverage, and the slab's size wasn't varied for this case.", "A surface that earlier steps prepared may not be in its lowest form. ", "Only this bond was searched, so the etchant may react more easily at another. "], "doubts": ["Semilocal DFT spreads an unpaired electron too widely, which usually lowers a radical's barriers, and can remove them.", "Spin–orbit coupling is left out. It lowers a free halogen atom more than a bound one, so energies from the gas are too low, slightly for Cl and most for I.", "Some of these results are doubtful; see the notes after them."], "reacting_bonds": {"mechanism_searched": "A search for the cleavage of just this bond found no path from the whole etchant and surface. So this one asked only for the radical's binding to either of its atoms, and the equation tells what followed. A further try then did find a path for that cleavage, which has a record of its own.", "how_the_search_began": "at its neighbour", "bonds_to_form": ["Ge39–Cl77"]}, "outcome": "No barrier was found along this path. DFT followed it downhill to the reacted state. It starts 0.37 eV below the reactants apart, with the gas's nearest atom 3.7 Å from one of the surface's.", "values": [{"quantity": "barrier from the path's start to its end", "definition": "No saddle was found, in r²SCAN+rVV10. The other methods didn't test that.", "eV": {"r²SCAN+rVV10": 0.0}}, {"quantity": "reaction energy", "definition": "The energy of the path's end less that of the reactants apart. It's negative where the step releases energy. The product is the minimum in which this path ends, and may not be the lowest.", "eV": {"r²SCAN+rVV10": -2.03, "HSE06-D3(BJ)": -1.73, "rev-vdW-DF2": -2.36, "RPBE": -2.36}, "agreement": "The slab's 3 methods with dispersion agree on the sign, and span 0.63 eV, or 31% of r²SCAN+rVV10's value. RPBE, without dispersion, has the same sign as r²SCAN+rVV10.", "zero_point_term_to_add_eV": {"r²SCAN+rVV10": 0.03}}], "states": {"about": "All of these are r²SCAN+rVV10's, unless a key names another method. An atom's number is its place in the cell, and a bonded neighbour is any atom within about 1.3 times the sum of the covalent radii, which at a saddle can be a mere contact. Energies count from the surface before the step, with any arriving gas far away. Stiff vibrations are the harmonic ones above 1300 cm⁻¹, of the atoms around the reacting bonds alone. Bader's charges are left out where their basins were doubtful, and on a slab with covalent bonds between like atoms, where their signs can mislead. Löwdin's are on another scale, and are too positive by the electrons that their orbitals miss, as their mean shows. Atoms' moments are Hirshfeld's. A slab's gap and edges are those of the whole thin slab at its k-points, surface states and underside included, so they aren't the material's own. Those points omit Γ, so they can overstate even the slab's gap, and serve only to compare states. The dipole is the whole cell's, and is positive where its positive end is on top.", "in_order": [{"state": "the surface before the step", "is": "a minimum", "stiff_vibrations_per_cm": [2100, 2102], "bonded_neighbours_Å": {"Ge39": "Ge48 2.45, Ge54 2.45, Ge30 2.58, Ge46 2.63"}, "loewdin_charges_e": {"Ge39": 0.04, "mean of all atoms": 0.03}, "gap_eV": {"r²SCAN+rVV10": 1.05, "HSE06-D3(BJ)": 1.45}, "band_edges_from_the_vacuum_eV": {"r²SCAN+rVV10": {"highest_filled": -5.42, "lowest_empty": -4.37}, "HSE06-D3(BJ)": {"highest_filled": -5.59, "lowest_empty": -4.14}}, "dipole_e_Å": -0.46}, {"state": "the arriving gas", "is": "an atom of Cl", "bonded_neighbours_Å": {"Cl77": "none"}, "loewdin_charges_e": {"Cl77": 0.01, "mean of all atoms": 0.01}, "moments_muB": {"molecule": 1.0, "Cl77": 1.0}}, {"state": "the path's start", "is": "no minimum, but the point from which DFT's free relaxation began, as the potential's search placed it", "energy_eV": -0.37, "lengths_Å": {"Ge39–Cl77": 5.73}}, {"state": "the path's end", "is": "a minimum", "energy_eV": -2.03, "lengths_Å": {"Ge39–Cl77": 2.23}, "stiff_vibrations_per_cm": [2040, 2042], "bonded_neighbours_Å": {"Ge39": "Cl77 2.23, Ge48 2.47, Ge54 2.47, Ge46 2.49", "Cl77": "Ge39 2.23"}, "loewdin_charges_e": {"Ge39": 0.28, "Cl77": -0.27, "mean of all atoms": 0.03}, "gap_eV": {"r²SCAN+rVV10": 0.0, "HSE06-D3(BJ)": 0.0}, "dipole_e_Å": -0.67, "other_bonds_since_the_reactants": "Ge30–Ge39 parted"}]}, "structures": {"about": "Positions in Å of the reacting groups and the atoms that hold them, with the vacuum along +z. The minima and saddles are r²SCAN+rVV10's. The slab is periodic in its plane, so two bonded atoms may be printed a cell apart.", "the path's start": "Ge30 4.01 4.70 11.80; Ge39 4.01 4.48 14.38; Ge46 4.00 5.98 16.52; Ge48 6.08 3.29 14.90; Ge54 1.94 3.30 14.90; Cl77 4.02 2.92 19.89", "the path's end": "Ge30 4.00 4.64 12.07; Ge39 4.01 4.02 15.87; Ge46 4.01 5.85 17.56; Ge48 6.25 3.32 15.09; Ge54 1.77 3.33 15.09; Cl77 4.01 2.55 17.54"}, "notes_on_the_results": {"doubts": ["By the path's end, Ge30–Ge39 parted too. The search didn't ask for that, and the energies include it.", "In the path's end the total moment doesn't fit the number of electrons, since levels are partly filled over the k-points. That is no true spin state of one reacting site."]}, "run_times": ["r²SCAN+rVV10 relaxation, with the learned potential PET-MAD choosing the steps, 12 runs (72 to 77 atoms): 47 to 5,228 s each on 16 vCPUs (AMD EPYC, AMD EPYC 9755, Intel Xeon).", "r²SCAN+rVV10 single point, with a search for lower electronic states, 17 runs (72 to 77 atoms): 154 to 817 s each on 16 vCPUs (AMD EPYC, AMD EPYC 9755, Intel Xeon, Intel Xeon 6975P-C, Intel Xeon Platinum 8259CL).", "search for the lowest product with the learned potential PET-MAD and D3(BJ), 3 runs (74 to 77 atoms): 80 to 144 s each on 16 vCPUs (AMD EPYC, Intel Xeon).", "r²SCAN+rVV10 relaxation of a molecule in the DFT code, with the learned potential PET-MAD choosing the steps, 5 runs (1 to 5 atoms): 11 to 75 s each on 8 vCPUs (AMD EPYC, AMD EPYC 9755, Intel Xeon).", "r²SCAN+rVV10 single point of a molecule in the DFT code, with a search for lower electronic states, 5 runs (1 to 5 atoms): 14 to 127 s each on 8 vCPUs (AMD EPYC, AMD EPYC 9755).", "relaxations with the learned potential PET-MAD and D3(BJ) (76 atoms): 145 s on 8 vCPUs (AMD EPYC).", "search for the step's paths with the learned potential PET-MAD and D3(BJ), 2 runs (77 atoms): 246 to 3,104 s each on 16 vCPUs (AMD EPYC).", "starts for a second search with the learned potential PET-MAD and D3(BJ), 2 runs (77 atoms): 99 to 211 s each on 8 vCPUs (AMD EPYC, Intel Xeon).", "searches for saddles and their ends with a learned potential, and not DFT, 2 runs (77 atoms): 128 to 162 s each on one shared H100.", "single points on a second search's paths with the learned potential PET-MAD and D3(BJ), 2 runs (77 atoms): 53 to 78 s each on 4 vCPUs (AMD EPYC, Intel Xeon).", "r²SCAN+rVV10 search for saddles and their ends in the DFT code, with the learned potential PET-MAD choosing the steps, 2 runs (77 atoms): 1,708 to 12,600 s each on 16 vCPUs (AMD EPYC, Intel Xeon).", "first guesses at the step's saddles with the learned potential PET-MAD and D3(BJ) (77 atoms): 134 s on 16 vCPUs (Intel Xeon).", "relaxations with a learned potential, and not DFT (72 atoms): 5 s on one shared H100.", "checks of the proposed structures with the learned potential PET-MAD and D3(BJ) (77 atoms): 21 s on 8 vCPUs (Intel Xeon).", "rev-vdW-DF2 single point of a molecule in the DFT code, with a search for lower electronic states, 2 runs (1 to 5 atoms): 12 to 102 s each on 8 vCPUs (AMD EPYC).", "RPBE single point of a molecule in the DFT code, with a search for lower electronic states, 2 runs (1 to 5 atoms): 7 to 35 s each on 8 vCPUs (AMD EPYC).", "HSE06-D3(BJ) single point of a molecule in the DFT code, with a search for lower electronic states, 2 runs (1 to 5 atoms): 16 to 33 s each on 8 vCPUs (AMD EPYC).", "rev-vdW-DF2 single point, with a search for lower electronic states, 3 runs (72 to 77 atoms): 101 to 234 s each on 16 vCPUs (AMD EPYC, Intel Xeon).", "RPBE single point, with a search for lower electronic states, 3 runs (72 to 77 atoms): 133 to 238 s each on 16 vCPUs (Intel Xeon).", "HSE06-D3(BJ) single point, with a search for lower electronic states, 3 runs (72 to 77 atoms): 22 to 27 s each on one H100.", "r²SCAN+rVV10 force constants by finite differences in the DFT code, 8 runs (72 to 77 atoms): 975 to 3,730 s each on 16 vCPUs (AMD EPYC, AMD EPYC 9755, Intel Xeon, Intel Xeon 6975P-C).", "r²SCAN+rVV10 force constants by finite differences in the DFT code, 2 runs (1 to 5 atoms): 77 to 80 s each on 8 vCPUs (AMD EPYC).", "search for open lines to the bond with the learned potential PET-MAD and D3(BJ) (77 atoms): 678 s on 16 vCPUs (AMD EPYC).", "r²SCAN+rVV10 search for a direct attack in the DFT code, with the learned potential PET-MAD choosing the steps, 5 runs (77 atoms): 3,942 to 10,091 s each on 16 vCPUs (AMD EPYC, Intel Xeon 6975P-C).", "rev-vdW-DF2 single points on 4 structures in the DFT code, with a search for lower electronic states (77 atoms): 741 s on 16 vCPUs (Intel Xeon 6975P-C).", "RPBE single points on 4 structures in the DFT code, with a search for lower electronic states (77 atoms): 1,015 s on 16 vCPUs (AMD EPYC 9755).", "HSE06-D3(BJ) single points on 4 structures in the DFT code, with a search for lower electronic states (77 atoms): 124 s on one H100.", "single points of a molecule or a capped cluster in HSE06-D3(BJ), ωB97M-V, r²SCAN+rVV10, in a triple-zeta basis, in the DFT code, 4 runs (1 to 18 atoms): 4 to 156 s each on 8 vCPUs (AMD EPYC, AMD EPYC 9755)."]}